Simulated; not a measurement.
{"formula": "TlMnCl3", "space_group": "Pm-3m", "property": "the elastic constants, and the bulk, shear and Young's moduli", "method": {"name": "small strains, starting from the crystal as relaxed in PBE", "program": "our DFT code", "run_in": "PBE", "as_run": ["Our DFT code strained the relaxed crystal, in PBE."], "in_general": "The cell is strained slightly along each independent direction, its atoms are relaxed, and the elastic constants are read from the stresses, in the ground state's own method and magnetic order. The moduli are Hill's means for a dense polycrystal at 0 K. They say how a perfect crystal gives at first, and nothing of when it yields or breaks. Our DFT code, VASP or ABINIT gives the forces and stresses, and our own scripts fit the constants to them. Outside our DFT code they also relax the atoms, and they correct VASP's stress for its cutoff."}, "notes": ["Our DFT code strained the relaxed crystal, in PBE."], "structure": {"cell": {"a": 5.038}, "sites": [["Tl", "1a", 0, 0, 0], ["Mn", "1b", 0.5, 0.5, 0.5], ["Cl", "3c", 0, 0.5, 0.5]], "relaxed_in": "PBE", "starting_structure": "a calculated one from the Materials Project"}, "values": {"bulk_modulus_in_GPa": 34, "shear_modulus_in_GPa": 16, "Young's_modulus_in_GPa": 41}, "notes_on_the_results": {"notes": ["Elastic constants in GPa (atoms relaxed under strains of about 1%): C₁₁ = 55.3, C₁₂ = 23.3, C₄₄ = 15.8.", "A polycrystal, by Hill's mean: bulk modulus 33.9 GPa, shear modulus 15.9 GPa, Young's modulus 41.2 GPa, Poisson's ratio 0.30."]}, "run_times": {"this_calculation": ["Our DFT code, PBE relaxation in a fixed cell for the elastic constants, 3 runs (10 atoms, 4×4×4 k-mesh, spin-polarised, 1 step): 4 to 6 s each on 4 vCPUs (AMD EPYC), summing to 16 s."]}}